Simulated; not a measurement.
{"formula": "GaAs", "space_group": "F-43m", "property": "sound speeds, the Debye temperature, and rough estimates of the thermal conductivity", "method": {"name": "Christoffel's equation for sound, starting from the crystal as relaxed in revPBE", "program": "dft", "run_in": "revPBE", "by_quantity": ["Debye temperature, longitudinal speed of sound, transverse speed of sound: revPBE, from the elastic constants"], "in_general": "The elastic constants, from strained cells in the ground state's own method, give the speeds and the Debye temperature. Cahill's model gives the conductivity of a glass, and Slack's formula a rough one for the crystal, with no scattering calculated and the anharmonicity guessed from Poisson's ratio. In our test on 51 measured crystals, with r²SCAN's elastic constants, Slack's was typically off by a factor of 2.6, either way. The ground state's own program gives the stresses. Our own scripts fit the elastic constants to them, and apply the published formulas."}, "values": {"longitudinal_sound_speed_of_a_polycrystal_in_km/s": 4.7, "shear_sound_speed_of_a_polycrystal_in_km/s": 2.82, "Debye_mean_of_the_sound_speeds_in_km/s": 3.1, "highest_sound_speed_in_any_direction_in_km/s": 4.97, "lowest_sound_speed_in_any_direction_in_km/s": 2.39, "acoustic_impedance_of_a_polycrystal_in_MRayl": 23.3, "Debye_temperature_from_the_elastic_constants_in_K": 319, "least_lattice_thermal_conductivity_at_300_K_by_Cahill's_model_in_W/(m_K)": 0.64, "lattice_thermal_conductivity_at_300_K_by_Slack's_formula_in_W/(m_K)": null}, "structure": {"cell": {"a": 5.788}, "sites": [["Ga", "4a", 0, 0, 0], ["As", "4c", 0.25, 0.25, 0.25]], "relaxed_in": "revPBE", "starting_structure": "a measured one from the Crystallography Open Database"}, "notes_on_the_results": {"notes": ["Sound, from the elastic constants by the DFT code's revPBE: in a polycrystal 4.70 km/s lengthwise and 2.82 in shear, from a bulk modulus of 56.6 GPa, a shear modulus of 39.4 GPa and a density of 4.95 g/cm³. Its acoustic impedance is 23.3 MRayl.", "The three waves' speeds in km/s are 4.36, 3.16 and 3.16 along a. Over all directions they range from 2.39 to 4.97.", "Debye temperature: 319 K, from a mean speed of 3.10 km/s, which is over the single crystal's directions and weights the slowest waves most.", "Cahill's model gives 0.64 W/(m K) at 300 K for the conductivity that its lattice would have as a glass, which is roughly the least that it could have.", "In revPBE it is a metal, whose electrons carry and scatter heat, so Slack's estimate is left out."]}, "run_times": {"this_calculation": ["revPBE relaxation in a fixed cell for the elastic constants, 2 runs (2 atoms, 20×20×20 k-mesh, 3 steps): 14 to 19 s each on 16 vCPUs (Intel Xeon)."]}}